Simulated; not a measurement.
{"formula": "Ba2CuMoO6", "space_group": "C2", "property": "magnetic ordering temperature, exchange couplings and magnons", "method": {"name": "r²SCAN+U (U = 3 eV on Cu and 2.7 eV on Mo) fit to collinear orders' energies, with a classical Monte Carlo", "program": "The DFT code and UppASD 6.0.2", "known_error": "Our tests had too few crystals with such spins to give its error."}, "notes": ["The couplings are from the energies of collinear orders, with the relaxed crystal held. 14 runs were made, in cells of up to 80 atoms. The k-meshes have 8 to 16 points.", "The magnons are from linear spin-wave theory without anisotropy.", "Without a U, this fit gave KCuF₃ five times its measured temperature, so with spins on Cu its temperatures may be far too high.", "The Curie–Weiss temperature is much rougher than an ordering temperature, and can have the wrong sign where couplings compete.", "A coupling's neighbours are the number of such pairs that an atom of its first site has, on average.", "With the same couplings, quantum spins S would have mean-field and Curie–Weiss temperatures (S + 1)/S times as large as these classical ones.", "With a U the couplings and magnons may still be too strong. Classical spins order too low, which can hide that in the temperature.", "The remaining notes are on the crystal's structure and ground state.", "In our tests on ten oxides and oxychlorides of divalent Cu, the gap in r²SCAN with a U missed measured ones by 0.4 eV on average, and was from 1.0 too narrow to 0.4 too wide.", "r²SCAN+U can choose the wrong magnetic order, or give one to a crystal that really has none.", "With a U, an order of the d orbitals can distort a crystal far more than it really does."], "values": {"neel_temperature_K": 5.7, "mean_field_temperature_K": 18, "curie_weiss_temperature_K": -10, "model_keeps_the_order": true, "magnon_bandwidth_meV": 9.4, "fastest_magnon_speed_km_per_s": 5.1, "slowest_magnon_speed_km_per_s": 1.2, "mean_spins_with_what_they_induce_μB": {"Cu": 1.0}, "chief_couplings": [{"pair": "Cu–Cu", "distance_Å": 5.32, "neighbours": 2, "spins": "opposed", "J_meV": -0.08}, {"pair": "Cu–Cu", "distance_Å": 5.38, "neighbours": 1, "spins": "parallel", "J_meV": 0.66}, {"pair": "Cu–Cu", "distance_Å": 5.78, "neighbours": 2, "spins": "parallel", "J_meV": 0.19}, {"pair": "Cu–Cu", "distance_Å": 7.75, "neighbours": 1, "spins": "opposed", "J_meV": -3.51}]}, "structure": {"cell": {"a": 9.962, "b": 5.846, "c": 10.102, "beta": 109.28}, "sites": [["Ba", "4c", 0.1249, 0, 0.3788], ["Ba", "4c", 0.2129, 0.4694, 0.1466], ["Cu", "4c", 0.0984, 0.4635, 0.7822], ["Mo", "2a", 0, 0.9521, 0], ["Mo", "2b", 0, 0.5155, 0.5], ["O", "4c", 0.0418, 0.171, 0.8843], ["O", "4c", 0.0537, 0.7071, 0.8941], ["O", "4c", 0.098, 0.4961, 0.364], ["O", "4c", 0.1195, 0.2765, 0.6209], ["O", "4c", 0.1285, 0.7385, 0.5991], ["O", "4c", 0.1946, 0.9541, 0.1238]], "relaxed_in": "r²SCAN+U (U = 3 eV on Cu and 2.7 eV on Mo)", "starting_structure": "a calculated one from the Alexandria database"}, "ground_state": {"method": "r²SCAN+U", "program": "dft", "energy_above_hull_meV_per_atom": 35, "magnetic_order": "antiferromagnetic"}, "notes_on_the_results": {"notes": ["They are fitted to E = −Σ J e·e over pairs of unit vectors, so a positive J favours parallel spins. There are 7 couplings, out to 7.8 Å, which take in those of longer bonds. Of the couplings, 3 are too small to tell from none, and taken as none. The fit misses the energies by 0.02 meV per spin, where those energies span 4.6 meV per spin.", "All of one atom's couplings add up to: Cu +4.71 meV. In such a sum each counts as positive where it favours this order. In the model, parallel spins lie 3.7 meV per spin above this order, with the structure held.", "In the model this order is stable against every small turn, so no spiral, canting or other order lies lower.", "The remaining notes are on the crystal's structure and ground state.", "The crystal's relaxation began in space group R-3m with 20 atoms in the primitive cell, and didn't keep that symmetry."]}, "run_times": {"this_property": ["r²SCAN+U single point, 14 runs (spin-polarised): from 13 s (40 atoms, 16 k-points) to 98 s (80 atoms, 8 k-points) on 16 vCPUs, summing to 9.8 min.", "UppASD, classical Heisenberg Monte Carlo temperature scan with the model's ground state and spin waves (4 spins and 12 couplings per cell, supercells of some thousands of spins): 17 s on 16 vCPUs (Intel Xeon).", "Together these used 2.7 vCPU-hours."]}}